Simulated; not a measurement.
{"property": "core-level binding energies and their shifts (XPS)", "surface": "amorphous Al₂O₃ with 7.2 OH per nm²", "species": "EtSH (ethanethiol), adsorbed whole. Its S is bonded to 1 Al of the surface.", "structure_from": "r²SCAN+rVV10 in our DFT code relaxed it, after a search with a learned potential. It's the lowest structure found in which the adsorbate stays whole, and its reactions, which may lead lower, weren't searched for. In that functional it lies at -0.85 eV from the clean slab and the free adsorbate.", "series": ["Core levels after adsorption of H2S and the thiols, RSH, on amorphous Al₂O₃ with 7.2 OH per nm², changing the group R", "Core levels after adsorption of ethyl compounds, EtX, on amorphous Al₂O₃ with 7.2 OH per nm², changing the head group X", "Core levels after adsorption of EtSH on hydroxylated amorphous oxides, changing the oxide", "Core levels after adsorption of EtSH on hydroxylated Al₂O₃, changing its form and face", "Core levels after adsorption of EtSH on amorphous Al₂O₃, changing how the surface is ended"], "slab": "The slab was cut from a glass that the learned potential PET-MAD-S 1.6 quenched from the melt, and that r²SCAN+rVV10 relaxed to zero stress. Its lower part is held, and carries three split water molecules. That potential placed the water, and annealed the slab, and r²SCAN+rVV10 then chose among several forms. Here its cell has 36 Al, 61 O, 20 H, 2 C and S in all, on 1.11 nm², which makes 0.90 of the added species per nm². This is one patch of 1.1 nm² of one glass, whose sites differ from each other and from other patches'. The clean face is metastable, as a rearranged form of a slab of 111 atoms lies about 1.0 eV lower in r²SCAN+rVV10.", "definition": "A binding energy is the energy that takes one electron out of that atom's core shell, with the other electrons relaxed and the nuclei held, as in the main line of an X-ray photoelectron spectrum (XPS). It counts from the clean face's vacuum level, with the substrate's own lines held where they are on the clean face, as spectra are aligned in practice. A measured spectrum counts from the sample's Fermi level, and so lies several eV lower, so it's the distances between the lines here, the substrate's included, that compare with one. A shift is this line less the other, so that a positive one is a higher binding energy. Its initial-state part is the change in the depth of the shell's Kohn–Sham level without a hole, and its final-state part is the rest, which is negative where the hole is better screened. Satellites, multiplets and vibrations are left out.", "method": "Plane-wave PAW DFT in VASP 6.6.1, in r²SCAN, HSE06 and PBEsol, all on that one structure, with a cutoff of 450 eV, real-space projectors, Gaussian smearing of 0.05 eV, the Γ point, and the Coulomb kernel cut off across the vacuum. The PAW files are Al_GW, O, H, C and S_GW. Each energy is the difference of two self-consistent total energies, with and without the hole (ΔSCF). The hole is spherical and has no spin, and the rest of the core is frozen. The runs have no spin. The electron leaves the slab. Our own classical correction turns the thin slab, with a hole in every cell, into a thick solid with one hole. It treats the hole as a charge in a layered dielectric (after Komsa and Pasquarello, Phys. Rev. Lett. 110, 095505, 2013), whose permittivity is the slab's own answer to a field in r²SCAN. With a hole the bands' fillings are held, with few or no empty bands, so VASP's warnings of too few bands and of their order are expected. The energy is minimised until a step gains under 3 meV, or for at most 16 steps (twice, if those still gain over 30), in PBEsol from the ground state's orbitals, and then in each other functional from the last one's. That aims at the state which grows out of the ground state, though where the hole pulls an empty level down, electrons can drift into it. Charges are Bader's, from critic2, and count the hole's own. They're only a rough guide to a shift, since a hole makes its atom's basin swell, and the border between two atoms of one element moves easily. So a species' gain of Bader electrons overstates what the hole draws from the slab, most of all where its atom is bonded to the surface. A bond here is a distance within about 0.4 Å of the sum of two covalent radii.", "scale": "The calculation gives only differences, so each functional is made to match one measured line of each element, which no shift depends on: S 2p3/2 at 170.2 eV in H2S gas (as given by Jolly, 1980); C 1s at 290.84 eV in CH4 gas (as given by Wang and Chong, 2025); Al 2p3/2 at 72.7 eV from the Fermi level in aluminium (as given by Preobrajenski et al., 2021), with HSE06 made to match r²SCAN on AlCl3 gas instead; O 1s at 539.9 eV in H2O gas (as given by Ozaki et al., 2016). ", "known_errors": "Our lab check was on OH, water and small molecules on oxides, half of them on TiO₂. r²SCAN missed 14 measured shifts between two lines of one element in one sample by 0.30 eV on average, or 11% of their mean size (HSE06 by 0.31 eV and PBEsol by 0.29 eV), and by 1.1 at most, and had the right sign in 14 of the 14 of 0.2 eV or more. It missed 4 distances between lines of unlike elements by 0.34 eV on average, or 0.16% (HSE06 by 0.26 eV and PBEsol by 0.53 eV), and by 0.5 at most. That met our own marks. It had no case like this one, with such a species on this sort of substrate, so these values' errors may be larger. The scale of Al is set in a metallic crystal, and carries over to other materials less well. On such scales r²SCAN's binding energies of gases were off from measurements by -0.1 to +0.1 eV for Sn, -1.2 to -0.3 eV for Ti, -1.1 to -0.3 eV for Cr, +0.3 to +0.4 eV for Fe and +0.2 to +0.9 eV for Co (at most 0.3%), and no other element was tested. A distance between such a line and another element's has that error too, and shifts between like compounds should be surer. On the molecules by which we chose the PAW files, r²SCAN's shifts differed on average from those of all-electron PySCF, whose whole core relaxes, by 0.29 eV for S (6%; 6 molecules; 0.05 eV in the final-state part alone), 0.05 eV for C (1%; 10 molecules; 0.03 eV in the final-state part alone), 0.15 eV for Al (6%; 6 molecules; 0.09 eV in the final-state part alone) and 0.03 eV for O (2%; 8 molecules; 0.05 eV in the final-state part alone). In tests on a few insulators and semiconductors, a line moved by 0.03 eV on average and 0.16 at most with the holes twice as far apart, at the same coverage (21 holes, in PBEsol); by 0.03 eV on average and 0.10 at most with a thicker slab (9 holes, in PBEsol); by 0.01 eV on average and 0.08 at most with a finer k-mesh (15 holes, in PBEsol); by 0.03 eV on average and 0.13 at most with a cutoff of 600 eV and exact projectors (9 holes, in r²SCAN). Between our thin slabs of one compound, the distance of the substrate's own lines from each other varies by up to about 0.4 eV (0.7 in SrTiO₃). No shift of a surface species from a free molecule was checked against measurements, and such a one also has the error of the face's vacuum level. The lines are for this coverage, and include the field of the species in the other cells. In three PBEsol tests outside metals, a quarter of the coverage moved a line by 0.14 to 0.37 eV, or 14 to 27% of the species' change to the vacuum level. A line also depends on its structure: bonds 0.02 Å shorter moved one molecule's Hf 4f by 0.22 eV.", "substrate": {"about": "Its own lines are of a hole on one atom near the clean slab's middle, which is only 5 Å under its outermost atoms, moved by their initial-state shifts to the mean of that element's atoms there.", "binding_energy_eV": {"Al 2p3/2": {"r²SCAN": 79.2, "HSE06": 79.16, "PBEsol": 78.93}, "O 1s": {"r²SCAN": 536.03, "HSE06": 535.99, "PBEsol": 536.04}}, "standard_deviation_of_those_atoms'_levels_in_r²SCAN_eV": {"Al": 0.38, "O": 0.44}, "electronic_permittivity_in_the_slab's_middle_in_r²SCAN": 2.8, "change_of_the_vacuum_level_from_the_clean_face's_in_r²SCAN_eV": -0.55}, "lines": [{"line": "S 2p3/2", "atom": "S1", "which_is": "S in EtSH, bonded to H and C, and to Al of the surface", "atoms_like_it_with_itself": 1, "bond_lengths_ang": {"H": [1.34], "C": [1.83], "surface Al": [2.56]}, "height_over_the_clean_face's_outermost_heavy_atom_ang": 0.4, "binding_energy_eV": {"r²SCAN": 169.42, "HSE06": 169.47, "PBEsol": 169.36}, "shifts": [{"from": "free EtSH's S bonded to H and C", "eV": {"r²SCAN": 0.24, "HSE06": 0.28, "PBEsol": 0.14}, "initial-state_part_in_r²SCAN_eV": 1.35, "final-state_part_in_r²SCAN_eV": -1.11}], "in_r²SCAN": {"bader_charge_without_and_with_the_hole_e": [-0.1, -0.09], "species'_gain_of_bader_electrons_with_the_hole": 0.13, "correction_for_the_hole's_images_already_included_eV": 3.04}}, {"line": "C 1s", "atom": "C2", "which_is": "C in EtSH, bonded to 2 H, C and S", "atoms_like_it_with_itself": 1, "bond_lengths_ang": {"H": [1.09, 1.09], "C": [1.51], "S": [1.83]}, "height_over_the_clean_face's_outermost_heavy_atom_ang": 0.8, "binding_energy_eV": {"r²SCAN": 291.27, "HSE06": 291.33, "PBEsol": 291.21}, "shifts": [{"from": "free EtSH's C bonded to 2 H, C and S", "eV": {"r²SCAN": -0.27, "HSE06": -0.22, "PBEsol": -0.37}, "initial-state_part_in_r²SCAN_eV": 0.72, "final-state_part_in_r²SCAN_eV": -0.99}], "in_r²SCAN": {"bader_charge_without_and_with_the_hole_e": [-0.02, -1.07], "species'_gain_of_bader_electrons_with_the_hole": 0.11, "correction_for_the_hole's_images_already_included_eV": 3.07}}, {"line": "C 1s", "atom": "C3", "which_is": "C in EtSH, bonded to 3 H and C", "atoms_like_it_with_itself": 1, "bond_lengths_ang": {"H": [1.09, 1.09, 1.09], "C": [1.51]}, "height_over_the_clean_face's_outermost_heavy_atom_ang": 0.9, "binding_energy_eV": {"r²SCAN": 290.25, "HSE06": 290.28, "PBEsol": 290.18}, "shifts": [{"from": "free EtSH's C bonded to 3 H and C", "eV": {"r²SCAN": -0.65, "HSE06": -0.63, "PBEsol": -0.73}, "initial-state_part_in_r²SCAN_eV": 0.29, "final-state_part_in_r²SCAN_eV": -0.94}], "in_r²SCAN": {"bader_charge_without_and_with_the_hole_e": [0.07, -1.1], "species'_gain_of_bader_electrons_with_the_hole": 0.08, "correction_for_the_hole's_images_already_included_eV": 3.1}}, {"line": "Al 2p3/2", "atom": "Al4", "which_is": "surface Al bonded to 5 O, and to S of the species", "atoms_like_it_with_itself": 1, "bond_lengths_ang": {"O": [1.83, 1.87, 1.88, 1.96, 2.04], "species S": [2.56]}, "height_over_the_clean_face's_outermost_heavy_atom_ang": -2.0, "binding_energy_eV": {"r²SCAN": 79.83, "HSE06": 79.81, "PBEsol": 79.53}, "shifts": [{"from": "the substrate's own line", "eV": {"r²SCAN": 0.63, "HSE06": 0.65, "PBEsol": 0.6}, "initial-state_part_in_r²SCAN_eV": 0.64, "final-state_part_in_r²SCAN_eV": -0.01}], "in_r²SCAN": {"bader_charge_without_and_with_the_hole_e": [2.5, 2.86], "correction_for_the_hole's_images_already_included_eV": 2.76}}], "agreement_of_the_functionals": {"shifts_whose_sign_they_agree_on": 4, "shifts_whose_sign_they_disagree_on": 0, "their_mean_span": "0.11 eV, or 25% of the shifts' mean size"}, "clean_face's_top_atoms'_binding_energies_in_r²SCAN_eV": ["Al bonded to 5 O, 1.4 Å deep: 79.40", "Al bonded to 5 O, 3.2 Å deep: 79.84", "Al bonded to 6 O, 2.8 Å deep: 79.67", "Al bonded to 4 O, 3.0 Å deep: 79.31"], "structure": {"about": "In Å, with z along the outward normal. The atoms with lines are numbered, and the rest of the species and the slab's nearest atoms follow.", "cell_ang": [[10.363, 0.0, 0.0], [-0.074, 10.699, 0.0], [0.0, 0.0, 23.0]], "atoms": ["S1 0.00 0.00 0.00", "C2 -1.37 1.15 0.39", "C3 -0.93 2.60 0.49", "Al4 0.80 0.43 -2.39", "H -1.81 3.23 0.68", "H -0.21 2.74 1.30", "H -0.48 2.94 -0.44", "H -1.83 0.80 1.31", "H -2.09 1.01 -0.42", "H 0.94 0.59 0.76", "O 1.85 -1.06 -2.31", "O 2.11 1.59 -1.74", "O -0.79 -0.48 -2.80", "O -0.34 1.96 -2.83", "O 1.78 0.74 -4.14", "H 1.85 2.44 -1.32", "O -3.81 3.43 -1.00", "O 1.75 4.25 -0.90", "H -4.17 2.77 -0.40", "Al -1.68 0.95 -3.37", "O -3.32 1.38 -2.81", "Al 2.81 -0.82 -3.87", "Al 3.13 1.83 -3.25", "O -0.19 4.80 -2.89", "H 2.20 4.56 -0.11", "Al -0.79 -1.85 -3.92", "H -2.93 4.91 -1.81", "Al 0.25 3.30 -3.80", "O 0.85 -2.06 -4.50", "O 4.10 0.31 -3.16", "H 0.09 7.32 -0.68", "Al 1.25 5.46 -2.05", "O 2.00 3.45 -3.72", "Al 2.38 -2.68 -1.82"]}, "run_times": ["the ground state of a slab in VASP, in PBEsol and then r²SCAN and then HSE06, with its answer to a field (120 atoms): 525 s on 16 vCPUs (Intel Xeon).", "a core hole of a slab in VASP, in PBEsol and then r²SCAN and then HSE06, 4 runs (120 atoms): 273 to 552 s each on 16 vCPUs (AMD EPYC, Intel Xeon)."]}